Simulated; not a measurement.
{"formula": "AgPd2F6", "space_group": "P4_2/mnm", "property": "refractive index and optical absorption", "method": {"name": "r²SCAN by independent particles, moved to HSE06's gap, without excitons, local fields, phonons or spin–orbit coupling", "program": "dft", "known_error": "We have no test on magnets, and in our tests on 54 other crystals with direct gaps over 1.2 eV, it missed the refractive index measured below the gap by 3% on average."}, "notes": ["The onsets share the error of HSE06's gap. In our one test on a magnet of a 4d or 5d metal HSE06's gap was about 2 eV wider than the measured one, and in 44 magnetic insulators of 3d metals it missed by 0.7 eV on average.", "The remaining notes are on the crystal's structure and ground state.", "r²SCAN can choose the wrong magnetic order, or give one to a crystal that really has none."], "caution": "Some of these results are doubtful; see the notes after them.", "structure": {"cell": {"a": 4.992, "c": 10.284}, "sites": [["Ag", "2a", 0, 0, 0], ["Pd", "4e", 0, 0, 0.3314], ["F", "4f", 0.3199, 0.3199, 0], ["F", "8j", 0.2903, 0.2903, 0.3218]], "relaxed_in": "r²SCAN", "starting_structure": "a calculated one from the Alexandria database"}, "values": {"refractive_index_at_long_wavelengths": 2.82, "electronic_permittivity": 7.95, "refractive_index_at_589_nm": 2.62, "refractive_index_at_589_nm_by_polarisation": {"across c": 2.5, "along c": 2.87}, "birefringence_at_long_wavelengths": 0.286, "birefringence_at_589_nm": 0.363, "abbe_number": null, "onset_of_direct_absorption_at_1_per_μm_eV": 1.28, "onset_above_band_gap_eV": 0.26, "onset_of_direct_absorption_at_10_per_μm_eV": 1.31, "direct_absorption_at_589_nm_per_μm": 18, "efficiency_of_an_ideal_solar_cell_0.5_μm_thick_by_direct_absorption_percent": 24.3}, "ground_state": {"method": "r²SCAN", "program": "dft", "energy_above_hull_meV_per_atom": 42, "magnetic_order": "antiferromagnetic"}, "notes_on_the_results": {"notes": ["Every transition is moved up by 0.84 eV, which makes the least direct gap 1.28 eV, as in HSE06. The band gap in HSE06 is 1.02 eV, and without phonons nothing is absorbed between the two.", "The transition across r²SCAN's least direct gap is weak: its Kane energy 2|p|²/m is 0.07 eV, as a mean over polarisations (0.10 across c and 0.00 along c). That is summed over the 3 transitions within about 0.03 eV of the lowest. No transition at that point up to 3.0 eV higher has a mean Kane energy of 1 eV. But absorption is strong just above that gap, so the transition across the least direct gap doesn't describe the edge.", "Up to 8 eV, the mean ε₂, smoothed, has peaks of 18 at 1.4 eV, 8.2 at 2.3 eV and 2.8 at 6.5 eV.", "Light of 589 nm lies above the direct gap, so the index there is the real part of a complex one, which we haven't tested and which can change fast with the wavelength. The mean index doesn't rise from 656 nm to 486, where it is 2.40 and 1.81, so it has no Abbe number.", "Sunlight (AM1.5G) offers 46.9 mA/cm² above the band gap of 1.02 eV, of which a film 500 nm thick on a mirror, with no reflection at its front, absorbs 36.3 by direct transitions. With only the radiative loss of a perfect absorber with that gap, a film's efficiency would be 24.3%. That is as uncertain as the absorption near the edge.", "The shift exceeds the gap that it corrects, so the strength of the absorption near the edge is uncertain. Where that absorption is strong, the index is uncertain too, even at long wavelengths. In a magnet one shift for all transitions is crude, and those within an ion's own shell, which colour many such crystals, are missing. Its magnetic order, with its orbitals, has less symmetry than the given structure, and so adds to any difference between polarisations. Domains, or warmth, would average that part out.", "The remaining notes are on the crystal's structure and ground state.", "In its magnetic order, a distortion shifts atoms by up to 0.07 Å, which is averaged out in the structure that is given.", "Without a U, the gap in r²SCAN of a compound with moments on an open d shell can be several times too narrow."]}, "run_times": {"this_property": ["HSE06 single point with band energies (36 atoms, 3×3×3 k-mesh, bands at 6 k-points, spin-polarised): 3.9 min on 32 vCPUs (AMD EPYC).", "r²SCAN single point with independent-particle optics, 2 runs (36 atoms, 256 k-points, spin-polarised): 4.8 min (1 k-point for the optics, 82 empty bands) and 52 min (149 empty bands) on 16 vCPUs (AMD EPYC).", "Together these used 17 vCPU-hours."]}}